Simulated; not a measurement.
{"formula": "CsSbPo2", "space_group": "P2_1/c", "property": "self-trapping of a carrier as a small polaron", "of": {"carrier": "hole"}, "method": {"name": "r²SCAN+rVV10 supercell at one k-point, searched from several distortions in PBEsol, with the carrier's self-interaction avoided by taking its energy from an orbital of the distorted, neutral cell and its forces from a run with a twentieth of it", "program": "VASP 6.6.1, with our DFT code for the permittivities", "known_error": "In 34 cases in oxides and halides, of which only three were free holes, it agreed with measurement on whether a carrier traps itself."}, "notes": ["A starting distortion around a single atom was calculated for Po and Sb, and for no other element.", "The values leave out spin–orbit coupling.", "The remaining notes are on the crystal's structure and ground state.", "Rough estimates, from structures that learned potentials relaxed, put some other structures of this formula higher, and DFT didn't calculate them.", "Nearly all the compounds of Po from which the hull is built are copies of like elements' compounds, so a missing competing phase is likelier than usual.", "The ground state's band edges weren't searched for again with spin–orbit coupling, so its gap with that may be too wide. The ground state's two gaps alone don't show whether spin–orbit coupling has inverted the bands.", "Without spin–orbit coupling, the gap in r²SCAN+rVV10 of a compound of Pb, Bi or Po can be far wider than the real one, as it is in PbTe and Bi₂Te₃.", "With spin–orbit coupling a gap in r²SCAN+rVV10 is usually too narrow, unless the bands are inverted, so it needn't be nearer the real one than the gap without."], "values": {"trapping_energy_eV": 0.0}, "structure": {"cell": {"a": 7.769, "b": 11.117, "c": 8.245, "beta": 103.47}, "sites": [["Cs", "4e", 0.1905, 0.0479, 0.2784], ["Sb", "4e", 0.4099, 0.6716, 0.3715], ["Po", "4e", 0.1449, 0.7564, 0.5354], ["Po", "4e", 0.3229, 0.0782, 0.7883]], "relaxed_in": "r²SCAN+rVV10", "starting_structure": "a guess, made by putting other elements into another crystal's structure, with its cell estimated from like compounds, by learned potentials and a fit to DFT's volumes"}, "ground_state": {"method": "r²SCAN+rVV10", "program": "our DFT code", "energy_above_hull_meV_per_atom": 20, "magnetic_order": "none"}, "notes_on_the_results": {"notes": ["The supercell has 48 atoms, and its images lie 11.1 Å apart. In that cell, at one mean-value k-point, away from Γ, VASP relaxed five starting distortions with PBEsol, in which none bound the hole, and then the likeliest of them with r²SCAN+rVV10. In r²SCAN+rVV10, at that k-point, the undistorted cell's highest filled orbital is 80% on Po and 18% on Sb, counting only what lies within spheres about the atoms.", "No self-trapped hole was found. From the likeliest starting structure it spread too far to count as localised in both functionals, even when the forces that it exerts on the atoms were artificially increased. So the trapping energy is given as 0. A large polaron, wider than the cell, isn't ruled out."]}, "run_times": {"this_property": ["Our DFT code, r²SCAN single point (16 atoms, 12 k-points): 47 s on 4 vCPUs (Intel Xeon).", "Our DFT code, r²SCAN single point (16 atoms, 60 k-points): 35 s on 16 vCPUs (Intel Xeon).", "Our DFT code, r²SCAN single point with band energies, 2 runs (16 atoms, 45 k-points): 44 s (bands at 31 k-points) and 62 s (bands at 100 k-points) on 16 vCPUs (Intel Xeon).", "Our DFT code, r²SCAN DFPT Γ-point phonons, permittivity and Born charges with their ground state (16 atoms, 60 k-points): 2.4 h on 16 vCPUs (Intel Xeon)."]}}